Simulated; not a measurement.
{"formula": "LaPdAu", "space_group": "Cmcm", "property": "relaxed structure and formation energy", "method": {"name": "r²SCAN", "program": "dft", "known_error": "On alloys and other crystals with few anions or none in our tests, it missed measured formation enthalpies by 0.05 eV per atom and volumes by 1.5% on average. Its competing phases and elements may have used any of our builds. Put on one zero, their energies agreed within 0.13 meV per atom in nine of ten, but about one magnetic run in fifty ended in another state."}, "notes": ["A learned potential took the relaxation's first steps, and DFT finished it. No distortion of lower symmetry was looked for, except any that an order of spins or orbitals brings, so the crystal may be unstable against one.", "The values with spin–orbit coupling rest on a further run, with no atom moved. All the others leave it out.", "The hull is built from a list of measured and predicted phases of these elements, in the same method. Most of those were relaxed by a learned potential and then loosely by DFT, which in a few left the potential's cell as it was.", "In our tests the cohesive energies of 22 transition metals missed by 0.4 eV per atom on average, and a compound carries its elements' errors in proportion.", "The states at the Fermi level are averaged over about 0.1 eV.", "The formation energy is relative to double hcp La, fcc Pd (ferromagnetic in r²SCAN, unlike the real metal; the moments lower that metal by about 10 meV per Pd atom) and fcc Au."], "structure": {"cell": {"a": 3.866, "b": 17.581, "c": 4.065}, "sites": [["La", "4c", 0, 0.1134, 0.25], ["Pd", "4c", 0, 0.4491, 0.25], ["Au", "4c", 0, 0.2907, 0.25]], "relaxed_in": "r²SCAN", "before_relaxation": {"source": "a calculated one from the Alexandria database", "space_group": "Cmcm", "cell": {"a": 3.865, "b": 17.716, "c": 4.091}, "sites": [["La", "4c", 0, 0.113, 0.25], ["Pd", "4c", 0, 0.4491, 0.25], ["Au", "4c", 0, 0.2904, 0.25]]}}, "values": {"formation_energy_eV_per_atom": -0.857, "energy_above_hull_meV_per_atom": 40, "cohesive_energy_eV_per_atom": 4.67, "band_gap_eV": 0.0, "states_at_fermi_level_per_eV_per_atom": 0.43, "unenhanced_sommerfeld_coefficient_mJ_per_K2_per_mol_of_atoms": 1.01, "density_g_per_cm3": 10.63, "volume_Å3_per_atom": 23.03, "magnetic_order": "none", "formation_energy_with_spin_orbit_eV_per_atom": -0.85, "band_gap_with_spin_orbit_eV": 0.0, "states_at_fermi_level_with_spin_orbit_per_eV_per_atom": 0.44, "dimensions_of_bonding": 3, "is_polar": false, "nearest_neighbours_Å": {"Pd–Pd": 2.71, "Pd–Au": 2.79, "La–Pd": 3.01}, "neighbours": {"La": "6 Pd (4 at 3.01 and 2 at 3.48 Å), 5 Au (1 at 3.12 and 4 at 3.27 Å) and 2 La at 3.87 Å", "Pd": "2 Pd at 2.71 Å, 1 Au at 2.79 Å and 6 La (4 at 3.01 and 2 at 3.48 Å)", "Au": "1 Pd at 2.79 Å, 5 La (1 at 3.12 and 4 at 3.27 Å) and 4 Au at 3.15 Å"}, "lowest_mixture_of_other_formulas": [{"formula": "La3Pd2Au3", "space_group": "Cmcm", "share_of_atoms": 0.533, "formation_energy_eV_per_atom": -0.9, "structure_is_from": "OQMD"}, {"formula": "LaPd3", "space_group": "Pm-3m", "share_of_atoms": 0.267, "formation_energy_eV_per_atom": -0.82, "structure_is_from": "the Materials Project"}, {"formula": "LaAu2", "space_group": "Imma", "share_of_atoms": 0.2, "formation_energy_eV_per_atom": -0.883, "structure_is_from": "the Materials Project"}], "energy_above_that_mixture_meV_per_atom": 19}, "notes_on_the_results": {"notes": ["The crystal lies 40 meV per atom above another structure of this formula, one built by analogy with a form of LaPdAg, in space group P-62m. That structure has a formation energy of −0.896 eV per atom and 22.5 Å³ per atom, and is listed with 9 atoms in its primitive cell. On its own mesh of k-points, that structure's gap is zero in r²SCAN.", "The relaxed crystal is itself among the listed phases, one from Alexandria.", "No lower state came from starting with parallel or opposed spins."]}, "run_times": {"relaxation_and_ground_state": ["The learned potential PET-MAD, first guess at the structure, which DFT may not use (6 atoms): 11 s on 4 vCPUs (AMD EPYC).", "r²SCAN single point, 12 runs: from 6 s (6 atoms, 72 k-points, spin-polarised) to 65 s (12 atoms, 120 k-points, spin-polarised, light settings) on 4 vCPUs, summing to 4.5 min.", "r²SCAN relaxation (6 atoms, 320 k-points, 5 steps): 37 s on 4 vCPUs (Intel Xeon Platinum 8175M).", "r²SCAN single point with band energies (6 atoms, 384 k-points, bands at 292 k-points): 28 s on 4 vCPUs (Intel Xeon Platinum 8259CL).", "r²SCAN single point with density of states (6 atoms, 189 k-points, 1,512-point k-mesh for the density of states): 9 s on 4 vCPUs (AMD EPYC 9R45).", "r²SCAN+SOC single point with density of states (6 atoms, 189 k-points, 1,512-point k-mesh for the density of states): 85 s on 4 vCPUs (Intel Xeon Platinum 8488C).", "Together these used 29 vCPU-minutes."]}}